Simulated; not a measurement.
{"material": "amorphous Hf₀.₉Si₀.₁O₂ on GaN", "family": "amorphous insulators on GaN and silicon carbide", "design": {"channel": "GaN", "host": "Hf", "guest": "Si", "share": 0.1, "nitrogen": 0}, "what": "one cell of amorphous Hf₀.₉Si₀.₁O₂", "formula": "Hf30O66Si3", "method": "Quenched from the melt with the learned potential PET-MAD, which also gave the vibrations, and relaxed with its cell in r²SCAN (our DFT code). The gap with vibrations is from one snapshot, so its difference from the gap at rest is noisy. A gap is at Γ. It passes over one filled level for every 20 anions, and up to as many empty ones that are spread over fewer than ten atoms. The optical permittivity is from r²SCAN in VASP.", "check_against_measurements": {"summary": "Barriers for holes were compared with 18 photoemission values from three groups, mostly of simple oxides on GaN. A change of insulator within one group's values was 0.63 eV off, against 1.03 eV for predicting no change, but among the metal oxides alone it was hardly better than predicting no change. Barriers for electrons failed the same check (1.6 eV off, no better than no change), and oxynitrides, the interface's own dipole and the other properties are unchecked.", "properties": {"barrier for holes": {"bar": "missed, with an error in a change of 0.63 eV, where 0.5 was allowed and predicting no change gives 1.03", "least_change_taken_as_resolved": "0.65 eV"}}, "failed": {"barrier for electrons": "an error in a change of 1.63 eV, against a bar of 0.50 and 1.60 for predicting no change"}}, "known_limit": "Against 12 measured cases on GaN and SiC, ten of this method's conduction edges were within about 0.8 eV, as often high as low. MgO's was about 3 eV too low, and that of an oxide of Al and Ti 1.5 eV too high. So a change in the barrier for electrons between insulators was no better than predicting none.", "caveats": ["By our own rule, a cell is partly crystallised if its cations' strongest Bragg peak is over half a perfect crystal's. Glassy ones have 0.15 to 0.4 of it, and some lie between.", "The hybrid's gaps of these glasses can miss those of real films by about 2 eV either way. Silica's is 9.9 eV against a measured 8.9 (Afanas'ev and Stesmans, 2000), and MgO's barriers on GaN are 2.3 eV for holes and 0.1 for electrons, against a measured 1.2 and 2.8 (Supardan and colleagues, 2019)."], "quench_ps": 14.4, "partly_crystallised": false, "density_g_cm3": 8.299, "optical_permittivity_zz": 3.872, "gap_ev": {"r2scan": 4.835, "hse06": 5.927, "dielectric_dependent_pbe0": 6.763, "dielectric_dependent_pbe0_with_vibrations": 6.502}, "cations": {"Hf": {"anions_around": 6.333, "median_bond_angstrom": 2.093}, "Si": {"anions_around": 4.0, "median_bond_angstrom": 1.634}}, "largest_force_left_ev_angstrom": 0.038, "structure_from_learned_potential": {"lattice_angstrom": [[10.915, 0.0, 0.0], [0.0, 10.915, 0.0], [0.0, 0.0, 10.915]], "sites_fractional": [["O", 0.4997, 0.9457, 0.5412], ["Hf", 0.0821, 0.3927, 0.5691], ["Hf", 0.0331, 0.0891, 0.3128], ["Hf", 0.8272, 0.2464, 0.6184], ["O", 0.5902, 0.0778, 0.3063], ["O", 0.9793, 0.5313, 0.3031], ["O", 0.3958, 0.8636, 0.3121], ["Hf", 0.8648, 0.8499, 0.1755], ["Hf", 0.1646, 0.3381, 0.0149], ["Si", 0.6403, 0.4106, 0.7963], ["O", 0.6606, 0.1862, 0.0397], ["O", 0.9119, 0.2169, 0.2426], ["Hf", 0.4085, 0.0414, 0.2605], ["Hf", 0.7405, 0.1268, 0.2068], ["O", 0.1479, 0.0551, 0.7047], ["O", 0.83, 0.8841, 0.873], ["O", 0.9757, 0.7331, 0.1026], ["O", 0.9079, 0.3642, 0.4833], ["Hf", 0.6466, 0.6775, 0.6464], ["O", 0.0779, 0.8307, 0.6951], ["Hf", 0.9925, 0.6478, 0.6977], ["Hf", 0.3493, 0.3225, 0.7723], ["O", 0.0876, 0.9678, 0.9014], ["O", 0.3003, 0.8864, 0.7941], ["O", 0.8405, 0.0008, 0.3066], ["O", 0.9448, 0.7752, 0.533], ["O", 0.3855, 0.1607, 0.4239], ["O", 0.9004, 0.6455, 0.873], ["O", 0.1428, 0.7475, 0.3395], ["Hf", 0.85, 0.3951, 0.2761], ["O", 0.0281, 0.9759, 0.4537], ["O", 0.0108, 0.2417, 0.6611], ["Hf", 0.1838, 0.9904, 0.0754], ["O", 0.7183, 0.835, 0.5903], ["O", 0.5361, 0.3105, 0.8389], ["O", 0.1482, 0.1566, 0.0138], ["O", 0.5894, 0.0032, 0.8291], ["Hf", 0.1061, 0.6672, 0.0055], ["O", 0.0583, 0.4893, 0.9925], ["O", 0.8193, 0.6027, 0.6176], ["O", 0.647, 0.2741, 0.5648], ["O", 0.5406, 0.4736, 0.1323], ["Hf", 0.8781, 0.6224, 0.4373], ["O", 0.2652, 0.944, 0.514], ["O", 0.1549, 0.6683, 0.827], ["O", 0.23, 0.6048, 0.1318], ["Hf", 0.0396, 0.1601, 0.8312], ["O", 0.745, 0.7336, 0.0492], ["O", 0.461, 0.3939, 0.3752], ["Hf", 0.8343, 0.9194, 0.4819], ["O", 0.1853, 0.3684, 0.1968], ["O", 0.3627, 0.6303, 0.3186], ["Hf", 0.5155, 0.312, 0.0501], ["O", 0.7798, 0.3592, 0.7746], ["O", 0.4238, 0.6825, 0.96], ["O", 0.1386, 0.2115, 0.4251], ["O", 0.2121, 0.4429, 0.4236], ["O", 0.5413, 0.6986, 0.1799], ["O", 0.5536, 0.6642, 0.4743], ["Hf", 0.7401, 0.0447, 0.9087], ["O", 0.8551, 0.1263, 0.7966], ["O", 0.375, 0.9627, 0.1007], ["O", 0.6677, 0.7019, 0.8395], ["O", 0.8223, 0.7709, 0.3361], ["O", 0.4798, 0.7652, 0.6912], ["Hf", 0.3602, 0.7498, 0.1576], ["Hf", 0.2852, 0.302, 0.3306], ["Hf", 0.333, 0.6762, 0.7734], ["Si", 0.1565, 0.9238, 0.7773], ["O", 0.2759, 0.715, 0.5834], ["Hf", 0.884, 0.4407, 0.9313], ["O", 0.814, 0.0882, 0.5399], ["O", 0.2166, 0.8113, 0.0466], ["Hf", 0.539, 0.557, 0.3164], ["O", 0.0262, 0.9641, 0.1712], ["Hf", 0.2474, 0.1247, 0.5615], ["O", 0.7699, 0.9854, 0.0847], ["Hf", 0.5877, 0.6255, 0.0149], ["O", 0.2544, 0.309, 0.6087], ["O", 0.3466, 0.5014, 0.7553], ["Hf", 0.563, 0.2431, 0.4155], ["O", 0.6716, 0.4751, 0.9312], ["O", 0.4245, 0.2286, 0.189], ["O", 0.0206, 0.4731, 0.7278], ["O", 0.688, 0.2921, 0.2878], ["O", 0.7312, 0.5279, 0.3523], ["O", 0.0537, 0.5845, 0.5268], ["Hf", 0.4161, 0.793, 0.4861], ["O", 0.2183, 0.0815, 0.2476], ["O", 0.8338, 0.4358, 0.1036], ["O", 0.3498, 0.3445, 0.974], ["Hf", 0.4606, 0.9645, 0.7145], ["Hf", 0.1282, 0.8192, 0.5037], ["Hf", 0.1656, 0.572, 0.3038], ["O", 0.1799, 0.2896, 0.8301], ["O", 0.5929, 0.5043, 0.6964], ["O", 0.3836, 0.1329, 0.6968], ["O", 0.9684, 0.2837, 0.9495], ["Si", 0.7929, 0.748, 0.9065]]}, "structure_after_r2scan": {"lattice_angstrom": [[10.849, -0.113, -0.052], [-0.113, 11.191, -0.019], [-0.052, -0.019, 10.705]], "sites_fractional": [["O", 0.5061, 0.9334, 0.5201], ["Hf", 0.077, 0.3919, 0.5752], ["Hf", 0.0273, 0.0885, 0.3116], ["Hf", 0.8271, 0.2374, 0.62], ["O", 0.5865, 0.0828, 0.3089], ["O", 0.9779, 0.5297, 0.3003], ["O", 0.3923, 0.8602, 0.2972], ["Hf", 0.8625, 0.8533, 0.1723], ["Hf", 0.161, 0.3392, 0.0168], ["Si", 0.6442, 0.4143, 0.7935], ["O", 0.6539, 0.1791, 0.0366], ["O", 0.9071, 0.2145, 0.2405], ["Hf", 0.4018, 0.0403, 0.2688], ["Hf", 0.7362, 0.1236, 0.2061], ["O", 0.1425, 0.0543, 0.7078], ["O", 0.8283, 0.887, 0.8776], ["O", 0.9771, 0.7387, 0.1042], ["O", 0.9094, 0.3537, 0.4836], ["Hf", 0.6474, 0.6779, 0.6454], ["O", 0.0785, 0.8319, 0.6969], ["Hf", 0.9945, 0.6499, 0.6943], ["Hf", 0.3514, 0.3243, 0.7732], ["O", 0.0918, 0.9671, 0.9061], ["O", 0.3023, 0.8878, 0.7914], ["O", 0.8366, 0.0005, 0.3094], ["O", 0.9522, 0.7724, 0.5284], ["O", 0.3815, 0.1655, 0.4285], ["O", 0.9033, 0.6554, 0.8711], ["O", 0.1456, 0.745, 0.3449], ["Hf", 0.8506, 0.3896, 0.2725], ["O", 0.0327, 0.9792, 0.4573], ["O", 0.0123, 0.2413, 0.6673], ["Hf", 0.187, 0.9942, 0.0779], ["O", 0.7268, 0.8316, 0.5973], ["O", 0.5381, 0.3191, 0.8416], ["O", 0.1336, 0.1593, 0.0281], ["O", 0.5848, 0.9984, 0.8118], ["Hf", 0.1061, 0.6717, 0.0086], ["O", 0.0653, 0.4948, 0.9912], ["O", 0.8188, 0.6056, 0.6126], ["O", 0.6501, 0.2644, 0.5586], ["O", 0.5449, 0.4699, 0.1276], ["Hf", 0.8777, 0.6246, 0.4301], ["O", 0.2749, 0.9502, 0.5276], ["O", 0.1573, 0.6712, 0.8267], ["O", 0.2253, 0.6049, 0.1379], ["Hf", 0.0383, 0.1562, 0.839], ["O", 0.7459, 0.7336, 0.0507], ["O", 0.4617, 0.3991, 0.3826], ["Hf", 0.8387, 0.9156, 0.4853], ["O", 0.1887, 0.3734, 0.2015], ["O", 0.3663, 0.63, 0.3257], ["Hf", 0.5134, 0.3056, 0.059], ["O", 0.7796, 0.3572, 0.7691], ["O", 0.4241, 0.677, 0.9591], ["O", 0.1339, 0.2141, 0.4218], ["O", 0.2108, 0.4461, 0.434], ["O", 0.5453, 0.6888, 0.1815], ["O", 0.5621, 0.6649, 0.4683], ["Hf", 0.7292, 0.0405, 0.9066], ["O", 0.8513, 0.1267, 0.8047], ["O", 0.3743, 0.0089, 0.0924], ["O", 0.6666, 0.7048, 0.8385], ["O", 0.8217, 0.772, 0.3339], ["O", 0.4781, 0.7635, 0.6813], ["Hf", 0.3616, 0.7339, 0.1583], ["Hf", 0.2847, 0.3092, 0.3409], ["Hf", 0.3337, 0.6737, 0.7695], ["Si", 0.1591, 0.9258, 0.7791], ["O", 0.2725, 0.7153, 0.5784], ["Hf", 0.8917, 0.4446, 0.92], ["O", 0.8207, 0.0795, 0.5471], ["O", 0.2251, 0.8149, 0.0571], ["Hf", 0.545, 0.5512, 0.3157], ["O", 0.0199, 0.9656, 0.1692], ["Hf", 0.2381, 0.1284, 0.5636], ["O", 0.757, 0.9823, 0.0862], ["Hf", 0.591, 0.6218, 0.0121], ["O", 0.2536, 0.3078, 0.6083], ["O", 0.3417, 0.5012, 0.7573], ["Hf", 0.5589, 0.2458, 0.4077], ["O", 0.6867, 0.4861, 0.9233], ["O", 0.4233, 0.2362, 0.2051], ["O", 0.0126, 0.4762, 0.735], ["O", 0.6834, 0.2929, 0.275], ["O", 0.7324, 0.5228, 0.3503], ["O", 0.0483, 0.5769, 0.5258], ["Hf", 0.4191, 0.7801, 0.4742], ["O", 0.2125, 0.0658, 0.2601], ["O", 0.8425, 0.4312, 0.099], ["O", 0.3502, 0.3405, 0.9791], ["Hf", 0.453, 0.9654, 0.6924], ["Hf", 0.1334, 0.8296, 0.5046], ["Hf", 0.1625, 0.5715, 0.315], ["O", 0.1848, 0.2795, 0.8337], ["O", 0.5938, 0.5046, 0.6915], ["O", 0.3835, 0.1339, 0.6925], ["O", 0.9735, 0.2923, 0.9431], ["Si", 0.7941, 0.7517, 0.9061]]}, "run_times": ["r²SCAN and HSE06 on the channel's crystal in our DFT code (4 atoms): 11 s on 16 vCPUs (Intel Xeon).", "melt, quench and vibrations of the glass with PET-MAD, 6 runs (99 atoms): 1,576 to 2,757 s each on 4 vCPUs (AMD EPYC).", "r²SCAN relaxation of the glass in our DFT code, 6 runs (99 atoms): 158 to 299 s each on 16 vCPUs (AMD EPYC, Intel Xeon).", "levels of the glass in our DFT code, once with HSE06 and twice with dielectric-dependent PBE0, 6 runs (99 atoms): 419 to 753 s each on 16 vCPUs (AMD EPYC, Intel Xeon).", "melt and quench of the insulator on the channel with PET-MAD, 10 runs (285 atoms): 712 to 1,735 s each on 16 vCPUs (AMD EPYC, Intel Xeon).", "r²SCAN relaxation of the stack in our DFT code, 10 runs (375 atoms): 466 to 1,391 s each on 16 vCPUs (AMD EPYC, Intel Xeon)."]}